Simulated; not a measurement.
{"material": "A free film of monoclinic (P2₁/c) Hf0.5Zr0.5O2 with (100) faces, 6 layers of cations thick, at its crystal's own lattice, with 1 × (NH3 taken up) on each face of the cell", "series": ["A free film of monoclinic (P2₁/c) Hf0.5Zr0.5O2 with (100) faces, 6 layers of cations thick, at its crystal's own lattice, with both faces ended alike. What changes is the ending.", "A free film of Hf0.5Zr0.5O2 with faces that come from the fluorite cube's {100}, 6 layers of cations thick, at its crystal's own lattice, with 1 × (NH3 taken up) on each face of the cell. What changes is the phase and its face.", "A free film of a compound in the phase monoclinic (P2₁/c) with (100) faces, 6 layers of cations thick, at its crystal's own lattice, with 1 × (NH3 taken up) on each face of the cell. What changes is the compound.", "A free film of monoclinic (P2₁/c) Hf0.5Zr0.5O2 with (100) faces, 6 layers of cations thick, at its crystal's own lattice, with n × (NH3 taken up) on each face of the cell. What changes is the number n."], "method": "Plane-wave PAW DFT in VASP 6.6.1, with static nuclei and a 600 eV cutoff, on a neutral periodic film of Hf6Zr6O24H6N2 with 14 Å of vacuum and a dipole correction. It was cut from the crystal's r²SCAN+rVV10 structure (indexed on a cell of 5.107, 5.209 and 5.268 Å at 90.0°, 99.2° and 90.0°), with a face of 5.209 × 5.268 Å at 90.0°. Hf and Zr fill alternate planes, which cross the film. Energies are on a 2×2 k-mesh that is shifted off Γ. Levels are on a 2×2 one with Γ, which can miss a band's edge, and so are HSE06's energies, as differences from r²SCAN+rVV10's. One-shot HSE06 is HSE06's energy and levels on r²SCAN+rVV10's orbitals, without self-consistency. There is no vibrational energy, substrate or electrode. The learned potential PET-MAD, with an electrostatic term of ours, relaxed 483 arrangements of a face on 1 cut of the crystal, with the inside held, and then 38 whole films. It also relaxed 1 start made from the forms that like films take at another thickness or strain, in a smaller cell or in a like compound, or from its own with Hf and Zr exchanged. With steps from PET-MAD, r²SCAN+rVV10 relaxed 3 structures, and this is the lowest that keeps the phase. The others ended +0.01 and +0.01 eV from it. No larger cell was searched, and no other phase unless this film or a like one fell into it. Every atom was free, with no symmetry. The other functionals' values are single points on that structure and on its crystal's. By our own marks, a film keeps its phase if at most a twentieth of its middle layers' bonds break, as few are new, and as vectors they lie within 0.42 Å of the crystal's on average. A bond that moves by over 1.2 Å counts as broken.", "known_errors": ["r²SCAN+rVV10's adsorption energies of water, with no vibrations, against 10 heats measured on oxides' powders: 39% off on average (our mark is 25%), and 10 are too large in size; the changes between them are 59% off (mark 50%), and 26 of 33 go the right way. This missed our marks.", "r²SCAN+rVV10's adsorption energies of water and ammonia, with no vibrations, against 6 from thermal desorption off single faces of TiO2 and MgO: 24% off on average (our mark is 25%), and 5 are too large in size; the changes between them are 40% off (mark 50%), and 6 of 6 go the right way. This met our marks.", "r²SCAN+rVV10's surface energies with water, against 7 measured on powders: 62% off on average (our mark is 25%), and 0 are too large in size; the changes between them are 92% off (mark 50%), and 13 of 17 go the right way. This missed our marks.", "The crystals' ionisation energies in HSE06, one-shot or self-consistent, against 9 from photoemission on oxides and GaN: 7% off on average (our mark is 10%), and 3 are too large in size; the changes between them are 71% off (mark 50%), and 24 of 27 go the right way. This missed our marks.", "A search with twice the effort, from another seed, found a lower form, by over 0.02 J/m², in 3 of 34 films with an ending or moved ions that keep their phase. The largest gain was 0.09 J/m², or 8% of their mean surface energy.", "The records give the forms so found, but a film with no such start may have missed as much.", "With hydrogen on the faces, the levels depend on which of several nearly tied arrangements is lowest. In 33 of our first 94 watered films with several forms, those within 0.1 eV of each other differed by over 0.5 eV in the vacuum's step, and by up to 1.9 eV, or 30% of an ionisation energy.", "In PBEsol, Quantum ESPRESSO's energies for each area differ from VASP's by 1.1% on average, in 82 of our bare films.", "On average over the 306 of our bare Hf0.5Zr0.5O2 films that had both, one-shot HSE06 differs from self-consistent HSE06 by 0.2% in the energy for each area, +0.05 eV (+0.6%) in the ionisation energy and +0.13 eV (+2.4%) in the gap."], "thickness_at_the_crystal's_density_nm": 1.51, "r²SCAN+rVV10_phase": "Of the 40 bonds that its middle has as cut, it has broken 0, and it has made 0 new. As vectors they lie 0.02 Å from the crystal's. The coordination there is 6.8. So it keeps its phase.", "energies": {"about": "The film's energy over that of its crystal and the gases, for the area of its two faces, so it's their mean. The cell takes up 2 NH3, as free molecules at 0 K.", "surface_energy_J_per_m2": {"r²SCAN+rVV10": 1.077, "r²SCAN": 0.948, "PBEsol": 0.807, "LDA": 0.815, "one-shot HSE06": 0.915, "HSE06": 0.91, "spread_as_percent_of_the_main_value": 25}, "the_compound's_usual_phase": "monoclinic (P2₁/c)", "the_film's_energy_over_that_phase's_crystal_and_the_gases_meV_per_cation": {"r²SCAN+rVV10": 307.3, "r²SCAN": 270.5, "PBEsol": 230.3, "LDA": 232.6, "one-shot HSE06": 261.1, "HSE06": 259.7}, "coverage": "3.64 × (NH3 taken up) per nm²", "energy_of_the_change_from_the_bare_film_eV": {"for": "each (NH3 taken up)", "r²SCAN+rVV10": -1.691, "r²SCAN": -1.521, "PBEsol": -1.524, "LDA": -1.888, "one-shot HSE06": -1.375, "HSE06": -1.378, "methods_agree_on_the_sign": "yes"}}, "r²SCAN+rVV10_stress": {"about": "The film's stress beyond its crystal's, as the mean of its two faces. It's positive where a face would shrink, and x is along the cell's first axis.", "surface_stress_N_per_m": {"xx": 0.84, "yy": -1.14, "xy": 0.0}}, "levels_eV": {"the_top's_vacuum_over_the_bottom's": {"r²SCAN+rVV10": 0.0, "r²SCAN": 0.0, "PBEsol": 0.0, "LDA": 0.0, "HSE06": 0.0}, "about_the_edges": "Against the vacuum beside each face. The film's own edges are its last filled and first empty levels, wherever in the film they lie. The crystal's edges are those of the bulk, placed by the mean potential at the middle layers' cations, so they leave out surface states and confinement.", "the_film's_own_edges": {"r²SCAN+rVV10": {"top": {"ionisation_energy": 5.5, "electron_affinity": 1.51}, "bottom": {"ionisation_energy": 5.5, "electron_affinity": 1.51}, "gap": 4.0}, "one-shot HSE06": {"top": {"ionisation_energy": 6.24, "electron_affinity": 1.06}, "bottom": {"ionisation_energy": 6.24, "electron_affinity": 1.06}, "gap": 5.18}, "HSE06": {"top": {"ionisation_energy": 6.19, "electron_affinity": 1.13}, "bottom": {"ionisation_energy": 6.2, "electron_affinity": 1.13}, "gap": 5.06}}, "the_crystal's_edges": {"r²SCAN+rVV10": {"top": {"ionisation_energy": 5.82, "electron_affinity": 1.56}, "bottom": {"ionisation_energy": 5.82, "electron_affinity": 1.56}, "gap": 4.27}, "one-shot HSE06": {"top": {"ionisation_energy": 6.56, "electron_affinity": 1.11}, "bottom": {"ionisation_energy": 6.56, "electron_affinity": 1.11}, "gap": 5.45}, "HSE06": {"top": {"ionisation_energy": 6.53, "electron_affinity": 1.18}, "bottom": {"ionisation_energy": 6.54, "electron_affinity": 1.18}, "gap": 5.35}}, "change_in_the_crystal's_ionisation_energy_from_the_bare_film_as_the_faces'_mean": {"r²SCAN+rVV10": -2.01, "one-shot HSE06": -2.0, "HSE06": -2.04, "methods_agree_on_the_sign": "yes"}}, "r²SCAN+rVV10_structure": {"about": "Coordinations are Hoppe's effective ones, with their weighted bond lengths. An anion's charge is Bader's, with its hydrogens'. A face's anions are those down to 1.2 Å under its outer layer of cations.", "space_group_within_0.05_A": "P2_1", "its_cut_leaves_two_like_faces": true, "the_crystal": {"coordination": 6.7, "bond_A": 2.134, "bader_charge_e": 2.66, "anions": ["4 O on 3 cations at 2.09 Å, -1.31 e", "4 O on 4 cations at 2.20 Å, -1.36 e"]}, "layers_of_cations_from_the_top": {"coordination": [5.9, 6.7, 6.8, 6.8, 6.7, 5.9], "bond_A": [2.112, 2.132, 2.135, 2.135, 2.132, 2.112], "bader_charge_e": [2.58, 2.65, 2.66, 2.66, 2.65, 2.58]}, "spacings_between_them_A": [2.216, 2.796, 2.245, 2.795, 2.216], "their_changes_from_the_crystal's_percent": [-1.5, 0.2, -0.3, 0.2, -1.5], "each_face's_anions_and_any_foreign_ones_inside": {"top": ["1 NH3 on 1 cation at 2.32 Å, +0.08 e", "2 O on 2 cations at 1.99 Å, -1.25 e", "2 O on 4 cations at 2.23 Å, -1.38 e"], "bottom": ["1 NH3 on 1 cation at 2.32 Å, +0.08 e", "2 O on 2 cations at 1.99 Å, -1.25 e", "2 O on 4 cations at 2.23 Å, -1.38 e"]}, "cell_A": [[5.209, 0.0, 0.0], [0.0, 5.268, 0.0], [0.0, 0.0, 31.3]], "fractional_positions": {"H": "0.3783 0.0730 0.7758; 0.3336 0.3783 0.7749; 0.1142 0.1843 0.7523; 0.6145 0.6133 0.2477; 0.8341 0.4197 0.2250; 0.8786 0.7250 0.2242", "N": "0.3079 0.2170 0.7577; 0.8082 0.5807 0.2423", "O": "0.7108 0.5469 0.7306; 0.8287 0.0474 0.7296; 0.2444 0.5012 0.6716; 0.2642 0.0042 0.6706; 0.7427 0.9826 0.6503; 0.7573 0.4786 0.6500; 0.1531 0.8962 0.5930; 0.3387 0.3961 0.5921; 0.8417 0.2472 0.5689; 0.6519 0.7465 0.5679; 0.2599 0.1619 0.5087; 0.2419 0.6576 0.5085; 0.7419 0.1399 0.4915; 0.7599 0.6355 0.4913; 0.1518 0.0508 0.4321; 0.3417 0.5502 0.4310; 0.8389 0.4014 0.4079; 0.6533 0.9011 0.4070; 0.2573 0.3189 0.3499; 0.2428 0.8150 0.3497; 0.7644 0.7932 0.3294; 0.7443 0.2962 0.3284; 0.3290 0.7497 0.2704; 0.2104 0.2502 0.2694", "Hf": "0.5680 0.2483 0.6978; 0.0489 0.2352 0.6253; 0.5442 0.4054 0.5358; 0.0442 0.3920 0.4642; 0.5489 0.5622 0.3746; 0.0681 0.5491 0.3021", "Zr": "0.9377 0.7473 0.6941; 0.4527 0.7357 0.6250; 0.9561 0.9056 0.5359; 0.4562 0.8918 0.4641; 0.9527 0.0617 0.3750; 0.4377 0.0501 0.3059"}}, "run_times": ["a crystal's r²SCAN+rVV10 relaxation in VASP, with steps from PET-MAD (12 atoms): 255 s on 16 vCPUs (AMD EPYC).", "a search of the faces with the learned potential PET-MAD, 5 runs (36 to 44 atoms): 131 to 227 s each on 16 vCPUs (AMD EPYC, Intel Xeon).", "a film's r²SCAN+rVV10 relaxation in VASP, with steps from PET-MAD, 6 runs (36 to 44 atoms): 414 to 761 s each on 16 vCPUs (AMD EPYC, Intel Xeon).", "relaxations with the learned potential PET-MAD, 3 runs (36 to 44 atoms): 20 to 38 s each on 8 vCPUs (AMD EPYC, Intel Xeon).", "a film's single points in VASP, in r²SCAN+rVV10, r²SCAN, PBEsol and the LDA, with Bader's charges by critic2, 2 runs (36 to 44 atoms): 462 to 788 s each on 16 vCPUs (AMD EPYC, Intel Xeon).", "a film's one-shot HSE06 single point in VASP, after one in r²SCAN+rVV10, 2 runs (36 to 44 atoms): 462 to 498 s each on 16 vCPUs (AMD EPYC).", "a film's HSE06 single point in VASP, after one in r²SCAN+rVV10, 2 runs (36 to 44 atoms): 2,430 to 3,442 s each on 32 vCPUs (AMD EPYC).", "a crystal's single points in VASP, in r²SCAN+rVV10, r²SCAN, PBEsol and the LDA, with Bader's charges by critic2 (12 atoms): 189 s on 8 vCPUs (AMD EPYC).", "a crystal's one-shot HSE06 single point in VASP, after one in r²SCAN+rVV10, 2 runs (12 atoms): 116 to 210 s each on 8 vCPUs (AMD EPYC).", "a crystal's HSE06 single point in VASP, after one in r²SCAN+rVV10 (12 atoms): 523 s on 16 vCPUs (Intel Xeon).", "a crystal's single points in VASP, in r²SCAN+rVV10, r²SCAN, PBEsol and the LDA, with Bader's charges by critic2 (12 atoms): 322 s on 16 vCPUs (AMD EPYC).", "a crystal's HSE06 single point in VASP, after one in r²SCAN+rVV10 (12 atoms): 929 s on 32 vCPUs (AMD EPYC).", "a molecule's r²SCAN+rVV10 relaxation in VASP, and its single points in the other functionals (4 atoms): 344 s on 16 vCPUs (Intel Xeon)."]}